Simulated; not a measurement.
{"formula": "La3Ni6Zn5", "space_group": "Immm", "property": "Bader charges", "method": {"name": "r²SCAN, with Bader's analysis of the density", "program": "our DFT code", "known_error": "In our tests on over 100 crystals, our DFT code's and VASP's mean charges of an element differed by 0.01 e in the median, and by about 0.3 e at most, in perchlorates, where our DFT code's match a calculation with all the electrons."}, "notes": ["Sites are numbered by element in the order of the structure's list, and are given only where an element's atoms differ by 0.05 e or more.", "A Bader charge is not an oxidation state: in a salt it's usually smaller, and in an alloy it also counts how the atoms share the space.", "Our own script averages the atoms' charges, and gives any maximum of the density on a bond between two like atoms of a non-metal or metalloid to those atoms.", "Electrons between the atoms, as in an electride, count as an atom's unless the density has a maximum there."], "structure": {"cell": {"a": 4.207, "b": 9.108, "c": 12.319}, "sites": [["La", "2a", 0, 0, 0], ["La", "4i", 0, 0, 0.316], ["Ni", "4h", 0, 0.2073, 0.5], ["Ni", "8l", 0, 0.2731, 0.1033], ["Zn", "2d", 0.5, 0, 0.5], ["Zn", "8l", 0, 0.3326, 0.3184]], "relaxed_in": "r²SCAN", "starting_structure": "a calculated one from the Alexandria database"}, "values": {"mean_charges_e": {"La": 1.36, "Ni": -0.5, "Zn": -0.22}, "charges_of_unlike_sites_e": {"Ni1": -0.4, "Ni2": -0.55, "Zn1": -0.04, "Zn2": -0.26}, "mean_basin_volumes_Å3": {"La": 21.3, "Ni": 14.8, "Zn": 16.7}}, "ground_state": {"method": "r²SCAN", "program": "our DFT code", "energy_above_hull_meV_per_atom": 36, "magnetic_order": "none"}, "run_times": {"this_property": ["Our DFT code, r²SCAN single point with Bader charges (14 atoms, 400 k-points): 25 s on 16 vCPUs (AMD EPYC)."]}}